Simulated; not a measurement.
{"formula": "Rb2LiGaSb2", "space_group": "Ibam", "property": "relaxed structure and formation energy", "method": {"name": "r²SCAN+rVV10", "program": "dft"}, "notes": ["A learned potential took the relaxation's first steps, and DFT finished it. No distortion of lower symmetry was looked for, except any that an order of spins or orbitals brings, so the crystal may be unstable against one.", "The values with spin–orbit coupling rest on a further run, with no atom moved. All the others leave it out.", "The hull is built from a list of measured and predicted phases of these elements, in the same method. Most of those were relaxed by a learned potential and then loosely by DFT, which in a few left the potential's cell as it was.", "The formation energy is relative to bcc Rb, bcc Li, α-Ga and rhombohedral Sb.", "Our list of phases has no other structure of this formula, so none was compared.", "Without spin–orbit coupling, a narrow gap in r²SCAN+rVV10 of a compound of Sb, Te, Hg or Tl can be too wide as well as too narrow.", "With spin–orbit coupling a gap in r²SCAN+rVV10 is usually too narrow, so it needn't be nearer the real one than the gap without."], "structure": {"cell": {"a": 6.837, "b": 16.216, "c": 6.882}, "sites": [["Rb", "8j", 0.2354, 0.1696, 0], ["Li", "4a", 0, 0, 0.25], ["Ga", "4b", 0.5, 0, 0.25], ["Sb", "8j", 0.2253, 0.409, 0]], "relaxed_in": "r²SCAN+rVV10", "before_relaxation": {"source": "a calculated one from the Alexandria database", "space_group": "Ibam", "cell": {"a": 6.895, "b": 16.634, "c": 6.975}, "sites": [["Rb", "8j", 0.2367, 0.1685, 0], ["Li", "4a", 0, 0, 0.25], ["Ga", "4b", 0.5, 0, 0.25], ["Sb", "8j", 0.2266, 0.4095, 0]]}}, "values": {"formation_energy_eV_per_atom": -0.603, "energy_above_hull_meV_per_atom": 0, "cohesive_energy_eV_per_atom": 2.59, "band_gap_eV": 0.79, "gap_is_direct": false, "least_direct_gap_eV": 0.82, "density_g_per_cm3": 4.28, "volume_Å3_per_atom": 31.79, "magnetic_order": "none", "formation_energy_with_spin_orbit_eV_per_atom": -0.603, "band_gap_with_spin_orbit_eV": 0.66, "least_direct_gap_with_spin_orbit_eV": 0.68, "dimensions_of_bonding": 3, "is_polar": false, "nearest_neighbours_Å": {"Ga–Sb": 2.74, "Li–Sb": 2.94, "Rb–Sb": 3.58}, "neighbours": {"Rb": "6 Sb at 3.58 to 4.23 Å, 2 Li at 3.62 Å, 2 Ga at 3.71 Å and 4 Rb (2 at 4.30 and 2 at 4.32 Å)", "Li": "4 Sb at 2.94 Å, 2 Ga at 3.42 Å, 2 Li at 3.44 Å and 4 Rb at 3.62 Å", "Ga": "4 Sb at 2.74 Å, 2 Li at 3.42 Å, 2 Ga at 3.44 Å and 4 Rb at 3.71 Å", "Sb": "2 Ga at 2.74 Å, 2 Li at 2.94 Å and 5 Rb at 3.58 to 3.88 Å [1 more Rb at 4.23 Å]"}, "lowest_mixture_of_other_formulas": [{"formula": "Rb2GaSb2", "space_group": "Pnma", "share_of_atoms": 0.5, "formation_energy_eV_per_atom": -0.536, "structure_is_from": "the Materials Project"}, {"formula": "Rb3Ga2Sb2", "space_group": "Immm", "share_of_atoms": 0.233, "formation_energy_eV_per_atom": -0.483, "structure_is_from": "Alexandria"}, {"formula": "Li3Sb", "space_group": "P6_3/mmc", "share_of_atoms": 0.133, "formation_energy_eV_per_atom": -0.729, "structure_is_from": "the Materials Project"}, {"formula": "RbLi2Sb", "space_group": "Pmmn", "share_of_atoms": 0.133, "formation_energy_eV_per_atom": -0.684, "structure_is_from": "OQMD"}], "energy_above_that_mixture_meV_per_atom": -34}, "notes_on_the_results": {"notes": ["The relaxed crystal is itself among the listed phases, one from Alexandria.", "No moments survive from a start with parallel spins.", "The band gap is indirect, from the zone-boundary point k = (0, 1, 0) to Γ. The least direct gap lies at the zone-boundary point k = (0, 1, 0). Here k is in the reciprocal axes of the conventional cell."], "on_the_method": {"known_error": "On compounds with a large volume per atom in our tests, it missed measured formation enthalpies by 0.06 eV per atom and volumes by 1.7% on average. Its competing phases and elements may have used any of our builds. Put on one zero, their energies agreed within 0.13 meV per atom in nine of ten, but about one magnetic run in fifty ended in another state."}}, "run_times": {"relaxation_and_ground_state": ["The learned potential PET-MAD, first guess at the structure, which DFT may not use (12 atoms): 11 s on 4 vCPUs (AMD EPYC).", "r²SCAN+rVV10 single point, 3 runs (12 atoms): from 12 s (32 k-points) to 27 s (120 k-points) on 4 vCPUs (Intel Xeon), summing to 60 s.", "r²SCAN+rVV10 relaxation (12 atoms, 72 k-points, 5 steps): 12 s on 16 vCPUs (Intel Xeon).", "r²SCAN+rVV10 single point with band energies, 2 runs (12 atoms, 64 k-points): 4 s (bands at 23 k-points) and 19 s (bands at 59 k-points) on 16 vCPUs.", "r²SCAN+rVV10 single point with band energies (12 atoms, 64 k-points, bands at 15 k-points): 19 s on 4 vCPUs (Intel Xeon).", "r²SCAN+rVV10+SOC single point with band energies, 2 runs (12 atoms, 32 k-points): 12 s (bands at 11 k-points) and 24 s (with a search for the band edges over many further k-points) on 16 vCPUs (Intel Xeon).", "Together these used 25 vCPU-minutes."]}}